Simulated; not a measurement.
{"formula": "Zn2TiON2", "space_group": "Cmc2_1", "property": "barrier to an ion's migration", "of": {"ion": "O", "charge": -2, "mechanism": "interstitial", "path": "the easiest"}, "method": {"name": "r²SCAN in a supercell, on paths from nudged elastic bands in the learned potential PET-MAD", "program": "The DFT code, with UPET 0.3.1 and ASE 3.30 for the paths", "known_error": "For insulators' own interstitials we have compared only four barriers with measurements, and plain r²SCAN was 0.2 to 0.4 eV too low for F in three fluorites, and 0.06 for Ag in AgBr."}, "notes": ["Within one search, any second potential only recalculates the energies, with no atom moved, and its figures aren't given here.", "The remaining notes are on the crystal's structure and ground state.", "The gap in r²SCAN is typically 20 to 30% too narrow, by our tests."], "values": {"barrier_eV": null}, "structure": {"cell": {"a": 9.656, "b": 5.635, "c": 5.343}, "sites": [["Zn", "8b", 0.1786, 0.1464, 0], ["Ti", "4a", 0, 0.3331, 0.4812], ["O", "4a", 0, 0.3497, 0.8424], ["N", "8b", 0.1566, 0.1797, 0.3675]], "relaxed_in": "r²SCAN", "starting_structure": "a calculated one, made by putting other elements into a structure from the Materials Project or the Crystallography Open Database and relaxing it with the learned potential PET-OMat"}, "ground_state": {"method": "r²SCAN", "program": "dft", "energy_above_hull_meV_per_atom": 18, "magnetic_order": "none"}, "notes_on_the_results": {"notes": ["No barrier is given, since with the charge of O as a simple ion, the supercell of one of the interstitial's forms has a filled level that is no lower than the bottom of the crystal's conduction band, so the interstitial wouldn't keep that charge in r²SCAN.", "The search ran in the learned potential PET-MAD, in a supercell of 72 atoms that repeats every 9.7 Å, with the crystal's lattice held. The interstitial is made by adding O²⁻, against a uniform background charge.", "As the potential relaxes it in this supercell, without DFT, the interstitial can rest in several forms. Form A is at (0.11, 0.26, 0.21), with 1 N at 1.46 Å, 1 Ti at 1.91 Å and 1 Zn at 1.94 Å. Form B, which is 0.19 eV higher, is at (0.11, 0.07, 0.48), with 1 N at 1.45 Å, 1 Ti at 1.87 Å and 1 Zn at 1.90 Å. Form C, which is 0.44 eV higher, is at (0.19, 0.34, 0.39), with 1 N at 1.47 Å, 1 Ti at 1.93 Å and 1 Zn at 1.93 Å. Form D, which is 0.55 eV higher, is at (0.33, 0.67, 0.46), with 1 N at 1.47 Å, 2 Zn at 2.02 Å and 1 Ti at 2.03 Å. Form E, which is 0.65 eV higher, is a pair of O atoms 2.35 Å apart that share one O site. Form F, which is 0.66 eV higher, is at (0.09, 0.40, 0.11), with 2 Ti at 1.89 to 1.92 Å and 1 Zn at 1.91 Å. Form H, which is 1.34 eV higher, is at (0.00, 0.07, 0.13), with 2 Ti at 1.95 to 2.08 Å and 2 Zn at 1.98 Å. Form G is 1.04 eV higher. In r²SCAN, form F is the lowest, and form E is 0.01 eV higher, form A is 3.16 eV higher and form B is 3.33 eV higher.", "Energies are counted from the interstitial's lowest form, and the potential's values, in the same supercell, are in brackets. Those values, all of the potential's other figures below and the lengths of the hops come from structures that the potential relaxed and DFT didn't. The potential's figures are counted from its own lowest form, which it puts 0.66 eV below the one that is lowest in r²SCAN. The interstitial's hop calculated in r²SCAN is one from form E to form E, in which 3 atoms move together, by 1.70, 1.45 and 0.75 Å, with its saddle at 0.33 eV (0.88).", "The potential's own energies, on structures that it relaxed and DFT didn't, give 0.88 eV in this supercell. Taken as they stand, DFT's give a path along c at 0.33 eV. That figure fails a check, so it may be far off, and doesn't count as a value.", "The potential's own figures are also in doubt, since the interstitial's forms shift against each other by 0.39 eV between supercells of 72 and 288 atoms."]}, "run_times": {"this_property": ["The learned potential PET-MAD, relaxations and nudged elastic bands for an interstitial's hops, then single points of the smaller cell in PET-OMat (73 atoms, at least 21 paths, minima and saddles relaxed again with 289 atoms): 4.2 h on 16 vCPUs (AMD EPYC).", "The learned potential PET-MAD, finite-difference Hessian to precondition DFT's steps, 5 runs (73 atoms): 61 to 72 s each on 4 vCPUs (AMD EPYC), summing to 5.5 min.", "r²SCAN single point, 10 runs (73 atoms, 1 k-point, charged cell): 19 to 34 s each on 4 vCPUs (Intel Xeon), summing to 4.7 min.", "Together these used 68 vCPU-hours."]}}